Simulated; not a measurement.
{"formula": "K2RhCl2F4", "space_group": "I4/mmm", "property": "relaxed structure and formation energy", "method": {"name": "r²SCAN", "program": "dft", "known_error": "On oxides and halides in our tests, it missed measured formation enthalpies by 0.07 eV per atom and volumes by 1% on average. Its competing phases and elements may have used any of our builds. Put on one zero, their energies agreed within 0.13 meV per atom in nine of ten, but about one magnetic run in fifty ended in another state."}, "notes": ["A learned potential took the relaxation's first steps, and DFT finished it. No distortion of lower symmetry was looked for, except any that an order of spins or orbitals brings, so the crystal may be unstable against one.", "The hull is built from a list of measured and predicted phases of these elements, in the same method. Most of those were relaxed by a learned potential and then loosely by DFT, which in a few left the potential's cell as it was.", "In our tests the cohesive energies of 22 transition metals missed by 0.4 eV per atom on average, and a compound carries its elements' errors in proportion.", "The formation energy is relative to bcc K, fcc Rh, Cl₂ molecules and F₂ molecules.", "Our list of phases has no other structure of this formula, so none was compared.", "The calculation leaves out spin–orbit coupling, which is strong on Rh, and can change or remove the moments, and with them the order and any gap.", "r²SCAN can choose the wrong magnetic order, or give one to a crystal that really has none."], "caution": "Some of these results are doubtful; see the notes after them.", "structure": {"cell": {"a": 6.403, "c": 8.502}, "sites": [["K", "4d", 0, 0.5, 0.25], ["Rh", "2a", 0, 0, 0], ["Cl", "4e", 0, 0, 0.2736], ["F", "8h", 0.2108, 0.2108, 0]], "relaxed_in": "r²SCAN", "before_relaxation": {"source": "a calculated one from the Alexandria database", "space_group": "I4/mmm", "cell": {"a": 6.54, "c": 8.541}, "sites": [["K", "4d", 0, 0.5, 0.25], ["Rh", "2a", 0, 0, 0], ["Cl", "4e", 0, 0, 0.2725], ["F", "8h", 0.2115, 0.2115, 0]]}}, "values": {"formation_energy_eV_per_atom": -2.089, "energy_above_hull_meV_per_atom": 28, "cohesive_energy_eV_per_atom": 3.56, "band_gap_eV": 0.42, "gap_is_direct": true, "least_direct_gap_eV": 0.42, "density_g_per_cm3": 3.13, "volume_Å3_per_atom": 19.36, "magnetic_order": "ferromagnetic", "kind_of_order_is_decided_in_this_method": false, "net_moment_μB_per_formula_unit": 1.0, "dimensions_of_bonding": 3, "is_polar": false, "nearest_neighbours_Å": {"Rh–F": 1.91, "Rh–Cl": 2.33, "K–F": 3.13}, "neighbours": {"K": "8 F at 3.13 Å and 4 Cl at 3.21 Å [distorted KF₈Cl₄ cuboctahedron]", "Rh": "4 F at 1.91 Å and 2 Cl at 2.33 Å [RhF₄Cl₂ octahedron]", "Cl": "1 Rh at 2.33 Å and 4 K at 3.21 Å", "F": "1 Rh at 1.91 Å and 4 K at 3.13 Å"}, "shortest_distances_of_other_pairs_Å": {"K–Rh": 3.84}, "lowest_mixture_of_other_formulas": [{"formula": "K2RhF6", "space_group": "P-3m1", "share_of_atoms": 0.667, "formation_energy_eV_per_atom": -2.457, "structure_is_from": "the Materials Project"}, {"formula": "K2RhCl6", "space_group": "Fm-3m", "share_of_atoms": 0.333, "formation_energy_eV_per_atom": -1.437, "structure_is_from": "Alexandria"}], "energy_above_that_mixture_meV_per_atom": 28}, "notes_on_the_results": {"notes": ["Another state ties with parallel spins, which are shown by convention.", "The lowest orders that were compared lie within 1 meV per magnetic atom of each other, so in this method the crystal would order only below about 10 K, if at all, unless other pairs of spins couple more strongly.", "The magnetic order is undecided, since the lowest states are too close to rank with confidence.", "The gap depends on the order: in r²SCAN and on the same k-points, another state, with opposed spins and no net moment, has a gap that is 0.08 eV wider.", "The band gap is direct, at the zone-boundary point k = (0, 0, 1). Both edges of the gap belong to the minority spin. Here k is in the reciprocal axes of the conventional cell.", "Without a U, the gap in r²SCAN of a compound with moments on an open d shell can be several times too narrow."]}, "run_times": {"relaxation_and_ground_state": ["The learned potential PET-MAD, first guess at the structure, which DFT may not use (9 atoms): 11 s on 4 vCPUs (AMD EPYC).", "r²SCAN single point, 8 runs: from 8 s (9 atoms, 5×5×5 k-mesh, light settings) to 24 s (18 atoms, 64 k-points, spin-polarised, light settings) on 4 vCPUs (Intel Xeon), summing to 2.1 min.", "r²SCAN single point, 2 runs (18 atoms, spin-polarised): 7 s (64 k-points, light settings) and 18 s (96 k-points) on 16 vCPUs (Intel Xeon).", "r²SCAN relaxation (9 atoms, 5×5×5 k-mesh, spin-polarised, 6 steps): 11 s on 16 vCPUs (Intel Xeon).", "r²SCAN single point with band energies (9 atoms, 192 k-points, bands at 94 k-points, spin-polarised): 14 s on 16 vCPUs (Intel Xeon).", "r²SCAN single point with band energies (9 atoms, 192 k-points, bands at 11 k-points, spin-polarised): 23 s on 4 vCPUs (Intel Xeon).", "Together these used 24 vCPU-minutes."]}}